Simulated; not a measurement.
{"formula": "Zn5SeS4", "space_group": "P3m1", "property": "spontaneous polarisation and its reversal", "method": {"name": "r²SCAN, by the Berry phase along a path from a relaxed non-polar structure, at 0 K", "program": "The DFT code, with our own scripts for that structure, the path, the branch and the barrier", "known_error": "In our tests on 22 ferroelectric phases, the polarisation at 0 K was typically 28% from the one measured at finite temperature and usually too high, by half or more in all five with barriers under 5 meV per atom. At worst it was 6.6 times the measured one in SrBi₂Ta₂O₉ and 3.5 times in Sn₂P₂S₆, or 1.9 and 2.3 times other published values, which we took up only after seeing those misses. No measurement tests the barrier or the field."}, "notes": ["The polarisation is the change from the reference, a non-polar structure halfway to the reversed crystal, on the one branch that the Berry phase follows over 6 points of a path from there to the crystal, which are interpolated and not relaxed. It is the charge that this route carries, and one that moves other atoms, or turns whole molecules, can give another size or the opposite sign.", "The reference was relaxed with its symmetry held, and is given with its own axes, origin and order of sites.", "The shifts of the crystal's sites run from the reference to the crystal, and are measured from the mean of the S atoms.", "The reference is the top of the path. Another route could be easier.", "The ideal field comes from the path's steepest slope of the energy against the polarisation, with the whole crystal turning over at once. Real crystals switch at far lower fields, by moving the walls between domains, if they don't break down first.", "The search went on to far references, which take a large shear, or a shift of over 1.2 Å for some atom or 0.56 Å as a root mean square.", "Of three far references that were found, DFT was given only the two that a learned potential, PET-OMat, chose after relaxing each itself. No value here is the potential's.", "References were sought only in the crystal's primitive cell. An antipolar order that needs a larger cell wasn't tried, and could lie far lower, even below the crystal.", "The remaining notes are on the crystal's structure and ground state.", "The gap in r²SCAN is typically 20 to 30% too narrow, by our tests."], "caution": "The crystal's structure or ground state is in some doubt; see the notes after the results.", "structure": {"cell": {"a": 3.845, "c": 31.56}, "sites": [["Zn", "1a", 0, 0, 0], ["Zn", "1a", 0, 0, 0.1965], ["Zn", "1a", 0, 0, 0.3933], ["Zn", "1a", 0, 0, 0.59], ["Zn", "1a", 0, 0, 0.7951], ["Zn", "1b", "1/3", "2/3", 0.0982], ["Zn", "1b", "1/3", "2/3", 0.2949], ["Zn", "1b", "1/3", "2/3", 0.4916], ["Zn", "1b", "1/3", "2/3", 0.688], ["Zn", "1b", "1/3", "2/3", 0.8929], ["Se", "1a", 0, 0, 0.7173], ["Se", "1a", 0, 0, 0.9222], ["S", "1a", 0, 0, 0.1224], ["S", "1a", 0, 0, 0.3191], ["S", "1a", 0, 0, 0.5158], ["S", "1b", "1/3", "2/3", 0.024], ["S", "1b", "1/3", "2/3", 0.2208], ["S", "1b", "1/3", "2/3", 0.4175], ["S", "1b", "1/3", "2/3", 0.6142], ["S", "1b", "1/3", "2/3", 0.8191]], "relaxed_in": "r²SCAN", "starting_structure": "a calculated one from the Alexandria database"}, "values": {"spontaneous_polarisation_μC_per_cm2": 62.3, "switching_barrier_upper_bound_meV_per_atom": 165, "polar_well_depth_upper_bound_meV_per_atom": 165, "ideal_switching_field_upper_bound_MV_per_cm": 50.6, "its_components_along_the_axes_μC_per_cm2": {"c": -62.3}, "quanta_between_branches_μC_per_cm2": {"c": 125}, "shifts_along_the_polarisation_Å": {"Zn1": 1.34, "Zn2": 1.09, "Zn3": 0.43, "Zn4": 0.19, "Zn5": 0.76, "Zn6": 0.44, "Zn7": 0.76, "Zn8": 1.09, "Zn9": 1.44, "Zn10": 0.37, "Se1": -0.02, "Se2": -0.02, "S1": 0.07, "S2": 0.0, "S3": -0.07, "S4": 0.17, "S5": 0.15, "S6": -0.15, "S7": -0.16, "S8": 0.0}, "reference_band_gap_eV": 1.23, "reference_energy_above_the_crystal_meV_per_atom": 165, "reference_structure": {"space_group": "P-6m2", "cell": {"a": 3.958, "c": 31.17}, "sites": [["Zn", "1a", 0, 0, 0], ["Zn", "1d", "1/3", "2/3", 0.5], ["Zn", "2g", 0, 0, 0.2232], ["Zn", "2g", 0, 0, 0.4121], ["Zn", "2h", "1/3", "2/3", 0.0854], ["Zn", "2h", "1/3", "2/3", 0.2929], ["Se", "2g", 0, 0, 0.1026], ["S", "1b", 0, 0, 0.5], ["S", "1c", "1/3", "2/3", 0], ["S", "2g", 0, 0, 0.3055], ["S", "2h", "1/3", "2/3", 0.2102], ["S", "2h", "1/3", "2/3", 0.4063]]}}, "ground_state": {"method": "r²SCAN", "program": "dft", "energy_above_hull_meV_per_atom": 11, "magnetic_order": "none"}, "notes_on_the_results": {"notes": ["The path has a gap at every point that was calculated.", "A far one, in space group P4/mmm, lies 312 meV per atom above the crystal. It gives no polarisation, since it has no gap, or one under 0.15 eV, in r²SCAN (whose gaps are usually too narrow).", "The remaining notes are on the crystal's structure and ground state.", "Another structure of this formula, one from the Materials Project in space group I-4m2, lies 5 meV per atom below the crystal."]}, "run_times": {"this_property": ["r²SCAN relaxation (20 atoms, 36 k-points, 11 steps): 56 s on 4 vCPUs (AMD EPYC).", "r²SCAN relaxation, 7 runs (20 atoms): from 18 s (200 k-points, 2 steps) to 63 s (260 k-points, 4 steps) on 16 vCPUs (AMD EPYC), summing to 4.2 min.", "r²SCAN single point with band energies (20 atoms, 36 k-points, bands at 43 k-points): 20 s on 16 vCPUs (AMD EPYC).", "r²SCAN single point with band energies (20 atoms, 36 k-points, bands at 13 k-points): 33 s on 4 vCPUs (AMD EPYC).", "r²SCAN single point with Berry-phase polarisation, 6 runs (20 atoms, 98 k-points): 2.2 to 2.5 min each on 4 vCPUs (AMD EPYC), summing to 14 min.", "The learned potential PET-OMat, screening of polarisation-switching paths (20 atoms, 3 paths): 20 s on 4 vCPUs (Intel Xeon).", "Together these used 2.3 vCPU-hours."]}}